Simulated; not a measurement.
{"formula": "C10H10ClCrNO3", "space_group": "P-1", "property": "Bader charges", "method": {"name": "r²SCAN+rVV10, with Bader's analysis of the density", "program": "our DFT code", "known_error": "In our tests on over 100 crystals, our DFT code's and VASP's mean charges of an element differed by 0.01 e in the median, and by about 0.3 e at most, in perchlorates, where our DFT code's match a calculation with all the electrons."}, "notes": ["Sites are numbered by element in the order of the structure's list, and are given only where an element's atoms differ by 0.05 e or more.", "A Bader charge is not an oxidation state: in a salt it's usually smaller, and in an alloy it also counts how the atoms share the space.", "Our own script averages the atoms' charges, and gives any maximum of the density on a bond between two like atoms of a non-metal or metalloid to those atoms.", "The remaining notes are on the crystal's structure and ground state.", "In a crystal of molecules, the gap in r²SCAN+rVV10 was typically 35 to 45% narrower than by G₀W₀ in our tests."], "structure": {"cell": {"a": 6.54, "b": 7.843, "c": 11.403, "alpha": 106.2, "beta": 100.4, "gamma": 93.04}, "sites": [["N", "2i", 0.2055, 0.1421, 0.1578], ["H", "2i", 0.0553, 0.7035, 0.0625], ["H", "2i", 0.0867, 0.1679, 0.541], ["H", "2i", 0.1522, 0.634, 0.369], ["H", "2i", 0.2546, 0.1317, 0.9836], ["H", "2i", 0.271, 0.609, 0.9004], ["H", "2i", 0.2921, 0.076, 0.3774], ["H", "2i", 0.3295, 0.594, 0.6876], ["H", "2i", 0.3335, 0.0702, 0.1683], ["H", "2i", 0.3738, 0.7675, 0.4692], ["H", "2i", 0.3344, 0.5391, 0.4611], ["Cr", "2i", 0.393, 0.1805, 0.7689], ["C", "2i", 0.018, 0.7314, 0.9739], ["C", "2i", 0.0408, 0.1989, 0.4537], ["C", "2i", 0.0822, 0.7177, 0.7691], ["C", "2i", 0.0956, 0.1892, 0.2508], ["C", "2i", 0.1357, 0.6798, 0.8839], ["C", "2i", 0.1366, 0.7075, 0.5624], ["C", "2i", 0.1547, 0.1779, 0.0497], ["C", "2i", 0.1564, 0.1475, 0.3631], ["C", "2i", 0.1954, 0.6671, 0.6728], ["C", "2i", 0.2555, 0.6579, 0.4598], ["O", "2i", 0.1602, 0.2257, 0.7758], ["O", "2i", 0.4122, 0.0832, 0.6297], ["O", "2i", 0.4732, 0.0622, 0.8605], ["Cl", "2i", 0.4039, 0.5692, 0.1668]], "relaxed_in": "r²SCAN+rVV10", "starting_structure": "a measured one from the Crystallography Open Database"}, "values": {"mean_charges_e": {"N": -1.37, "H": 0.14, "Cr": 2.09, "C": 0.09, "O": -0.81, "Cl": -0.55}, "charges_of_unlike_sites_e": {"H1": 0.12, "H2": 0.1, "H3": 0.04, "H4": 0.17, "H5": 0.11, "H6": 0.12, "H7": 0.07, "H8": 0.54, "H9": 0.08, "H10": 0.01, "C1": 0.02, "C2": -0.02, "C3": 0.01, "C4": 0.43, "C5": -0.02, "C6": 0.01, "C7": 0.5, "C8": -0.01, "C9": -0.02, "C10": -0.02, "O1": -0.78, "O2": -0.77, "O3": -0.87}, "mean_basin_volumes_Å3": {"N": 13.8, "H": 5.8, "Cr": 7.8, "C": 10.5, "O": 18.6, "Cl": 32.3}}, "ground_state": {"method": "r²SCAN+rVV10", "program": "our DFT code", "energy_above_hull_meV_per_atom": 261, "magnetic_order": "none"}, "notes_on_the_results": {"notes": ["The remaining notes are on the crystal's structure and ground state.", "Its volume ends 7% smaller than in the measured structure from which it began. The calculation leaves out thermal and zero-point expansion."]}, "run_times": {"this_property": ["Our DFT code, r²SCAN+rVV10 single point with Bader charges (52 atoms, 72 k-points): 28 s on 16 vCPUs (AMD EPYC)."]}}